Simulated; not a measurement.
{"formula": "RuB", "space_group": "Immm", "property": "Bader charges", "method": {"name": "r²SCAN, with Bader's analysis of the density", "program": "our DFT code", "known_error": "In our tests on over 100 crystals, our DFT code's and VASP's mean charges of an element differed by 0.01 e in the median, and by about 0.3 e at most, in perchlorates, where our DFT code's match a calculation with all the electrons."}, "notes": ["A Bader charge is not an oxidation state: in a salt it's usually smaller, and in an alloy it also counts how the atoms share the space.", "Our own script averages the atoms' charges, and gives any maximum of the density on a bond between two like atoms of a non-metal or metalloid to those atoms.", "Electrons between the atoms, as in an electride, count as an atom's unless the density has a maximum there."], "structure": {"cell": {"a": 2.915, "b": 4.934, "c": 5.702}, "sites": [["Ru", "4i", 0, 0, 0.2527], ["B", "4g", 0, 0.3168, 0]], "relaxed_in": "r²SCAN", "starting_structure": "a calculated one from the Alexandria database"}, "values": {"mean_charges_e": {"Ru": 0.09, "B": -0.09}, "mean_basin_volumes_Å3": {"Ru": 13.6, "B": 6.9}}, "ground_state": {"method": "r²SCAN", "program": "our DFT code", "energy_above_hull_meV_per_atom": 0, "magnetic_order": "none"}, "run_times": {"this_property": ["Our DFT code, r²SCAN single point with Bader charges (4 atoms, 5,625 k-points): 27 s on 4 vCPUs (AMD EPYC)."]}}